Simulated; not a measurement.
{"formula": "Hf6FeSi2", "space_group": "P-62m", "property": "Bader charges", "method": {"name": "r²SCAN, with Bader's analysis of the density", "program": "our DFT code", "known_error": "In our tests on over 100 crystals, our DFT code's and VASP's mean charges of an element differed by 0.01 e in the median, and by about 0.3 e at most, in perchlorates, where our DFT code's match a calculation with all the electrons."}, "notes": ["Sites are numbered by element in the order of the structure's list, and are given only where an element's atoms differ by 0.05 e or more.", "A Bader charge is not an oxidation state: in a salt it's usually smaller, and in an alloy it also counts how the atoms share the space.", "Our own script averages the atoms' charges, and gives any maximum of the density on a bond between two like atoms of a non-metal or metalloid to those atoms.", "Electrons between the atoms, as in an electride, count as an atom's unless the density has a maximum there.", "The values leave out spin–orbit coupling.", "The remaining notes are on the crystal's structure and ground state.", "r²SCAN puts the magnetic metals Cr, Fe and Co too low in energy beside many of their compounds, so one that has been made can seem unstable, most of all where that element is among its competing phases.", "r²SCAN can give a metal moments that are too large, or that the real one lacks, and can choose the wrong order."], "structure": {"cell": {"a": 7.384, "c": 3.555}, "sites": [["Hf", "3f", 0.4079, 0, 0], ["Hf", "3g", 0.7483, 0, 0.5], ["Fe", "1a", 0, 0, 0], ["Si", "2d", "1/3", "2/3", 0.5]], "relaxed_in": "r²SCAN", "starting_structure": "a calculated one from the Alexandria database"}, "values": {"mean_charges_e": {"Hf": 1.02, "Fe": -2.13, "Si": -2.0}, "charges_of_unlike_sites_e": {"Hf1": 1.1, "Hf2": 0.94}, "mean_basin_volumes_Å3": {"Hf": 16.6, "Fe": 20.6, "Si": 24.0}}, "ground_state": {"method": "r²SCAN", "program": "our DFT code", "energy_above_hull_meV_per_atom": 109, "magnetic_order": "ferromagnetic"}, "run_times": {"this_property": ["Our DFT code, r²SCAN single point with Bader charges (9 atoms, 672 k-points, spin-polarised): 2.7 min on 4 vCPUs (AMD EPYC)."]}}